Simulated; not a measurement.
{"material": "amorphous Fe₈₅B₅Co₅P₅", "nominal_atomic_percent": {"B": 5.0, "Co": 5.0, "Fe": 85.0, "P": 5.0}, "how_its_cells_were_made": "The learned potential PET-OMat-S 1.0 cooled 4 melts of about 100 atoms (starting temperature 2300 to 2700 K) at 66 to 190 K/ps, with its pressure corrected to DFT's, to 45% of their starting temperature, and then to 300 K in a few ps. VASP, in r²SCAN at one k-point, with collinear spin from a ferromagnetic start, then relaxed each glass's atoms and volume at 0 K. So fast a quench leaves more disorder than a real glass has, and the composition may really crystallise or unmix.", "cell": "Number 3 of 4. One cell's values scatter about the glass's.", "atoms_in_the_cell": {"B": 4, "Co": 5, "Fe": 83, "P": 5}, "structure": {"method": "A learned potential's quench, relaxed in r²SCAN by VASP.", "cubic_cell_side_angstrom": 10.463, "positions_angstrom": {"B": [[6.26, 7.35, 2.63], [0.69, 8.28, 6.09], [1.7, 7.43, 9.79], [7.54, 4.99, 8.87]], "Co": [[2.27, 9.65, 5.91], [7.96, 10.18, 2.01], [8.07, 0.24, 4.41], [6.68, 3.67, 9.99], [5.88, 4.91, 7.7]], "Fe": [[5.22, 2.82, 1.49], [1.36, 4.03, 6.81], [0.67, 8.15, 3.95], [4.74, 8.21, 1.22], [1.64, 10.39, 1.75], [4.38, 0.33, 4.84], [3.69, 2.49, 3.54], [7.21, 8.07, 1.0], [5.77, 5.65, 1.31], [1.42, 3.1, 4.53], [5.14, 2.6, 7.89], [10.09, 6.29, 2.43], [3.1, 8.84, 3.55], [1.91, 7.99, 7.75], [3.69, 8.14, 9.28], [7.29, 4.89, 5.31], [5.59, 4.44, 3.53], [9.91, 0.74, 0.8], [7.33, 3.75, 2.04], [10.21, 9.98, 5.31], [0.92, 1.42, 6.57], [10.12, 10.3, 3.02], [7.79, 9.68, 7.64], [8.68, 1.88, 2.61], [3.2, 4.66, 4.61], [3.22, 2.07, 6.17], [8.34, 5.93, 0.17], [5.73, 9.22, 3.32], [2.77, 2.56, 8.73], [2.14, 6.53, 2.86], [1.88, 0.64, 4.14], [3.65, 4.6, 2.07], [0.02, 9.64, 7.63], [4.84, 1.53, 9.95], [0.58, 3.12, 9.89], [2.2, 8.24, 1.21], [8.41, 8.35, 3.47], [10.0, 1.8, 4.57], [0.84, 9.33, 9.85], [6.91, 1.12, 8.73], [9.5, 4.06, 3.49], [6.35, 1.24, 6.21], [10.08, 7.37, 9.04], [7.77, 5.94, 2.73], [4.79, 10.32, 7.5], [4.41, 8.36, 5.62], [9.54, 1.07, 8.98], [7.69, 2.67, 4.76], [4.46, 6.75, 3.48], [6.18, 1.41, 3.27], [9.94, 8.48, 1.32], [9.54, 4.11, 5.94], [0.83, 5.42, 4.59], [7.61, 3.3, 7.45], [0.68, 2.13, 2.34], [0.17, 6.37, 6.78], [8.1, 6.19, 7.26], [2.38, 0.05, 8.15], [6.08, 7.76, 7.39], [9.46, 3.86, 0.98], [6.7, 7.19, 4.76], [8.44, 9.74, 10.06], [2.88, 2.26, 0.99], [2.46, 6.96, 5.51], [0.58, 5.9, 0.3], [7.6, 1.72, 0.48], [9.64, 4.85, 8.78], [4.43, 4.21, 9.85], [6.59, 9.43, 5.59], [3.43, 10.18, 10.42], [5.03, 5.87, 5.7], [5.87, 9.24, 9.43], [3.61, 4.44, 7.17], [1.29, 4.36, 2.27], [8.82, 1.22, 6.66], [5.3, 3.3, 5.56], [8.86, 8.19, 6.12], [5.88, 6.46, 9.56], [3.39, 6.31, 0.41], [1.95, 5.65, 8.63], [5.97, 10.45, 0.97], [4.0, 0.38, 2.31], [9.13, 6.32, 4.73]], "P": [[7.75, 7.76, 9.09], [3.93, 6.71, 7.52], [2.29, 4.31, 0.13], [1.44, 1.04, 10.12], [10.04, 2.88, 7.79]]}}, "density": {"method": "The volume that VASP's r²SCAN gave after the learned potential's quench.", "known_error": "Against 31 measured amorphous metals it was 3% high on average, and its root-mean-square error in a change was 9%.", "g_per_cm3": 7.43}}